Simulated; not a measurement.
{"formula": "CH4N4O2", "space_group": "Fdd2", "property": "relaxed structure and formation energy", "method": {"name": "r²SCAN+rVV10", "program": "dft", "known_error": "On molecular and organic crystals with hydrogen in our tests, none with a Hubbard U, it put 14 formation energies 0.1 eV per atom below their measured enthalpies, and made volumes 5% too small, on average. Its competing phases and elements may have used any of our builds. Put on one zero, their energies agreed within 0.13 meV per atom in nine of ten, but about one magnetic run in fifty ended in another state."}, "notes": ["A learned potential took the relaxation's first steps, and DFT finished it. No distortion of lower symmetry was looked for, except any that an order of spins or orbitals brings, so the crystal may be unstable against one.", "The hull is built from a list of measured and predicted phases of these elements, in the same method. Most of those were relaxed by a learned potential and then loosely by DFT, which in a few left the potential's cell as it was.", "The formation energy leaves out zero-point energy, which matters with so much hydrogen, and in our tests those of compounds rich in N–H bonds lay 0.06 to 0.19 eV per atom below their measured enthalpies.", "The cohesive energy is relative to free atoms, and not to free molecules.", "An organic compound can lie far above the hull and still keep, since its bonds change only over high barriers.", "The groups are judged by their atoms' distances, and leave out bonds to metals.", "A label such as H1 counts that element's sites, in the structure's order.", "The formation energy is relative to graphite, H₂ molecules, O₂ molecules and N₂ molecules.", "In a crystal of molecules, the gap in r²SCAN+rVV10 was typically 35 to 45% narrower than by G₀W₀ in our tests."], "caution": "Some of these results are doubtful; see the notes after them.", "values": {"formation_energy_eV_per_atom": -0.269, "energy_above_hull_meV_per_atom": 365, "cohesive_energy_eV_per_atom": 4.08, "band_gap_eV": 3.4, "gap_is_direct": false, "least_direct_gap_eV": 3.67, "density_g_per_cm3": 1.88, "volume_Å3_per_atom": 8.35, "magnetic_order": "none", "covalent_groups_of_non_metals_per_formula_unit": {"CH4N4O2": 1}, "dimensions_of_bonding": 0, "is_polar": true, "nearest_neighbours_Å": {"H–N": 1.01, "O–N": 1.24, "C–N": 1.33, "N–N": 1.33}, "neighbours": {"C": "3 N (2 at 1.33 and 1 at 1.37 Å)", "H1 and H2": "1 N at 1.01 to 1.02 Å, facing 1 O at 1.90 to 1.93 Å (N–H···O 121 to 175°)", "H3": "1 N at 1.02 Å, facing 1 N at 2.05 Å (N–H···N 175°)", "H4": "1 N at 1.01 Å, facing 1 O at 2.25 Å (N–H···O 161°)", "O1 and O2": "1 N at 1.24 to 1.25 Å", "N1 and N2": "2 H at 1.01 to 1.02 Å (119 to 120° apart) and 1 C at 1.33 Å", "N3": "1 N at 1.33 Å and 1 C at 1.37 Å (N–N–C 120°)", "N4": "2 O at 1.24 and 1.25 Å and 1 N at 1.33 Å"}, "lowest_mixture_of_other_formulas": [{"formula": "NH4HCO3", "space_group": "Pccn", "share_of_atoms": 0.455, "formation_energy_eV_per_atom": -0.965, "structure_is_from": "the Materials Project"}, {"formula": "N2", "space_group": "P4_2/mnm", "share_of_atoms": 0.273, "formation_energy_eV_per_atom": -0.047, "structure_is_from": "the Materials Project"}, {"formula": "NH4CH2O2N", "space_group": "Ibam", "share_of_atoms": 0.25, "formation_energy_eV_per_atom": -0.731, "structure_is_from": "the Materials Project"}, {"formula": "C", "share_of_atoms": 0.023}], "energy_above_that_mixture_meV_per_atom": 365}, "measured": ["Measured at an unlisted temperature: a = 17.615 Å, b = 24.850 Å and c = 3.588 Å (Choi, Acta Crystallographica B, 1981; COD 5000144). The relaxed volume is 6.4% smaller. In the measured cell, the relaxed fractional coordinates put every atom but H within 0.10 Å of its measured place, and every H within 0.16 Å. A measured place of H is often rough, above all where it was found with X-rays, which hardly see H and put it too near the atom that it is bonded to.", "Measured: volume 8.92 Å³/atom (diffraction)."], "structure": {"cell": {"a": 17.434, "b": 24.786, "c": 3.402}, "sites": [["C", "16b", 0.0502, 0.1326, 0], ["H", "16b", 0.0121, 0.3021, 0.6625], ["H", "16b", 0.0115, 0.0578, 0.1446], ["H", "16b", 0.0531, 0.3652, 0.7758], ["H", "16b", 0.0989, 0.0591, 0.8966], ["O", "16b", 0.0729, 0.2409, 0.9751], ["O", "16b", 0.0726, 0.4767, 0.8991], ["N", "16b", 0.0108, 0.3428, 0.6474], ["N", "16b", 0.053, 0.0791, 0.004], ["N", "16b", 0.1131, 0.1557, 0.8292], ["N", "16b", 0.1198, 0.209, 0.8197]], "relaxed_in": "r²SCAN+rVV10", "before_relaxation": {"source": "a measured one from the Crystallography Open Database", "space_group": "Fdd2", "cell": {"a": 17.615, "b": 24.85, "c": 3.588}, "sites": [["C", "16b", 0.0509, 0.1318, 0], ["H", "16b", 0.0094, 0.3049, 0.6416], ["H", "16b", 0.0155, 0.0566, 0.1406], ["H", "16b", 0.0474, 0.3671, 0.7446], ["H", "16b", 0.0979, 0.0601, 0.9046], ["O", "16b", 0.0716, 0.2395, 0.9505], ["O", "16b", 0.0742, 0.4758, 0.9013], ["N", "16b", 0.0073, 0.3435, 0.6486], ["N", "16b", 0.0558, 0.0785, 0.0151], ["N", "16b", 0.1135, 0.1536, 0.8377], ["N", "16b", 0.1198, 0.2078, 0.8116]]}}, "notes_on_the_results": {"notes": ["Its volume ends 6% smaller than in the measured structure from which it began. The calculation leaves out thermal and zero-point expansion.", "The strongest bonds, judged by their lengths, form separate CH₄O₂N₄ groups, and the shortest contact between those is H–O at 1.90 Å. Between atoms other than H it is O–O at 2.78 Å.", "Another structure of this formula, a measured one (COD 2300012) in space group P-1, made of separate C₂H₈N₅ and N₃O₄ groups, lies 18 meV per atom above the crystal.", "Not all of this formula's structures in our list were calculated, and another may lie nearer to the crystal in energy than the one that is 18 meV per atom higher.", "The relaxed crystal is itself among the listed phases, and the Materials Project or the COD lists a sample in its space group.", "No moments survive from a start with parallel spins.", "The band gap is indirect, from Γ to a point near k = (0, 0, 0.49). The least direct gap lies at Γ. Here k is in the reciprocal axes of the conventional cell."]}, "run_times": {"relaxation_and_ground_state": ["r²SCAN+rVV10 single point (44 atoms, 40 k-points, spin-polarised): 54 s on 4 vCPUs (Intel Xeon Platinum 8488C).", "r²SCAN+rVV10 relaxation (44 atoms, 40 k-points, 12 steps): 2.2 min on 4 vCPUs (Intel Xeon 6975P-C).", "r²SCAN+rVV10 relaxation (44 atoms, 135 k-points, 2 steps): 3 s on one H100 GPU.", "r²SCAN+rVV10 single point with band energies, 2 runs (44 atoms, 40 k-points): 35 s (bands at 10 k-points) and 57 s (bands at 45 k-points) on 4 vCPUs (Intel Xeon 6975P-C).", "Together these used 19 vCPU-minutes and 3 s of an H100."]}}